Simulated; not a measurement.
{"formula": "Ta2O5", "space_group": "C2/c", "property": "point defect", "of": {"defect": "interstitial Ta"}, "method": {"name": "r²SCAN supercell at one k-point, searched from several starting structures in PBEsol, relaxed in VASP, given its energies by single points in our DFT code, corrected for its size, and set against HSE06's band edges, with VASP's changes of energy in a larger supercell of 168 atoms", "program": "VASP 6.6.1 for the supercells' structures, with our DFT code for their energies, our DFT code for the band edges and the permittivity, and pydefect 0.10.1 for the correction", "known_error": "This sort of defect wasn't checked systematically, but donors' levels deeper than 0.1 eV were 0.4 eV from measured ones on average, and anion vacancies' 0.6 eV; formation energies were 0.5 eV off for Schottky and Frenkel pairs, nearly all in halides, and a like calculation of neutral oxygen vacancies was 0.8 eV off; those tests had no larger supercell. All those tests but the oxygen vacancies' had VASP's energies for the supercells, and not our DFT code's. The cells weren't relaxed again in our DFT code, which would usually change the energies only slightly. A capture's relaxation and emission peak are more sensitive to that."}, "notes": ["Charges from +5 to −1 were calculated, in a supercell of 70 atoms whose images lie 9.7 Å apart. There, at one mean-value k-point, away from Γ, VASP relaxed 40 defect structures with PBEsol, and then, with r²SCAN, the best at each charge that the defect held. A relaxation stops, often at its first step in the second functional, once it is predicted to gain under 4 meV more in the first or 8 meV in the second, and that gain is counted. One that runs out of steps may have up to 50 meV left. The size correction (after Kumagai and Oba) uses a static permittivity of 20 to 47 by axis.", "The remaining notes are on the crystal's structure and ground state.", "In a wide-gap oxide of Ti, V, Nb, Ta, Mo or W, the gap in r²SCAN is typically 0 to 15% below the measured edge of absorption, by our tests."], "caution": "Some of these results are doubtful; see the notes after them.", "structure": {"cell": {"a": 12.82, "b": 4.867, "c": 5.534, "beta": 103.83}, "sites": [["Ta", "8f", 0.1403, 0.2463, 0.2653], ["O", "4e", 0, 0.1032, 0.25], ["O", "8f", 0.1103, 0.4452, 0.975], ["O", "8f", 0.2049, 0.0707, 0.6276]], "relaxed_in": "r²SCAN", "starting_structure": "a calculated one from the Open Quantum Materials Database"}, "values": {"host_band_gap_eV": 4.69, "stable_charges": null, "transition_levels": [{"charges": "+5/+3", "above_valence_band_eV": 3.66, "below_conduction_band_eV": 1.03}, {"charges": "+3/+1", "above_valence_band_eV": null, "below_conduction_band_eV": null}, {"charges": "+1/-1", "above_valence_band_eV": null, "below_conduction_band_eV": null}], "formation_energy_with_fermi_level_at_valence_band_top_eV": {"+5": -16.95, "+4": -13.2, "+3": -9.63, "+2": -5.81, "+1": -2.01, "0": null, "-1": 6.34}, "formation_energy_with_fermi_level_in_mid_gap_eV": -5.21, "growth_for_these_energies": {"favours_the_defect": "most", "chemical_potentials_from_elements_at_0_K_eV": {"Ta": -0.11}, "in_equilibrium_with": ["solid Ta₄O₅ (structure by analogy)"]}, "opposite_growth": {"chemical_potentials_from_elements_at_0_K_eV": {"Ta": -8.07}, "in_equilibrium_with": ["O₂ gas at 1000 K and 1 bar"], "adds_to_formation_energy_eV": 7.96}, "capture_of_a_carrier": {"charge_before": 3, "captures": "hole", "zero_phonon_line_eV": 3.57, "relaxation_energy_eV": 0.88, "mean_phonon_energy_meV": 64, "huang_rhys_factor": 13.8, "classical_barrier_to_nonradiative_capture_eV": 2.05, "emission_peak_if_radiative_eV": 2.69, "emission_width_at_300_K_eV": 0.61}}, "ground_state": {"method": "r²SCAN", "program": "our DFT code", "energy_above_hull_meV_per_atom": 0, "magnetic_order": "none"}, "notes_on_the_results": {"notes": ["Aligned by the mean electrostatic potential, HSE06's valence-band top lies 0.72 eV below r²SCAN's, and its conduction-band bottom 0.33 eV above r²SCAN's, whose gap is 3.64 eV with the supercell's settings. These values leave out spin–orbit coupling, which narrows the ground state's gap by 0.04 eV. Unless it is said below, a deep level stays put while those edges move, so its depth changes by that edge's shift.", "The formation energies and levels are from single points in our DFT code with r²SCAN, at the same k-point, on the structures that VASP relaxed: the perfect cell's and the defect's at charges of +5, +4, +3, +2, +1, 0 and −1. The elements' energies are our DFT code's too, as the chemical potentials are. The structures, the spins, the orbitals that decide which states count, the changes in the larger supercell and the relaxation that follows a capture are VASP's. So are r²SCAN's own gap and band edges above, and the energy by which the perfect crystal traps a carrier, which therefore compares only roughly with the energies here.", "With r²SCAN, VASP also relaxed the states that are stable or nearly so in a larger supercell, of 168 atoms whose images lie 12.8 Å apart, and corrected them likewise. That changed their energies by +0.27 eV at +5, +0.26 eV at +4, +0.19 eV at +3, +0.04 eV at +2, +0.05 eV at +1, +0.04 eV at 0 and +0.05 eV at −1. The results include those changes, while the structures, the relaxation that follows a capture and any other state's energy are the first cell's. A still larger cell might move the formation energy by up to as much again, either way.", "The level (+5/+3) takes more than one electron at once, but there the charge +4 lies 0.09 eV higher, so near that a negative U isn't shown. A charge between +3 and +1 may be stable too. A charge between +1 and −1 may be stable too.", "At a charge of +3, it has 6 O at 1.93 to 2.16 Å. At a charge of +1, it has 6 O at 2.02 to 2.17 Å. At a charge of +5, it has 6 O at 1.90 to 2.15 Å. At a charge of −1, it has 6 O at 2.07 to 2.20 Å.", "From its element at 0 K, whatever else that would form, it costs 0.11 eV less.", "At a charge of +3 the defect can capture a hole from the valence-band top, which frees 3.57 eV. The atoms then move, by 2.6 amu^½ Å in mass-weighted distance, and give 0.88 eV to phonons, so the emission peaks at 2.69 eV. Of that relaxation, 0.38 eV is the correction for the cell's size, mostly for the ions' polarisation beyond it. The motion and its forces are only those within the cell. By the forces that set off that motion, the phonons' mean energy is 64 meV, and so the Huang–Rhys factor is 14. That makes the band 0.56 eV wide at half its height in the cold, and 0.61 eV at 300 K. The two states' parabolas cross 2.0 eV up, which is the classical barrier to capture without light. Any error in HSE06's gap passes into these energies. This capture is at the level (+4/+3), 3.57 eV above the valence-band top and 1.12 eV below the conduction-band bottom. That isn't among the levels above, since the state at a charge of +4 misses being stable by 0.09 eV where it comes nearest. In that state, with one unpaired electron and 71% of the atoms' spin on two Ta, it has 6 O at 1.91 to 2.13 Å. Stiff modes rule the phonons' mean energy, so the Huang–Rhys factor is a lower bound. The hole is taken from its band's edge, though by this method it first traps itself in this crystal, by 0.51 eV, which would lower the zero-phonon line by as much. In our tests in GaN, this method's emission peaks were 0.15 to 0.9 eV too low.", "Where Ta has a partly filled d or f shell, its levels are less sure, since r²SCAN misplaces such a shell. At a charge of +5 the correction for the cell's size is 2.2 eV. It takes the charge as a point, and hasn't been tested here at so high a charge, so what rests on that state is less sure than usual.", "O₂ is taken as no richer than at 1000 K and 1 bar, and all else is at 0 K. With the Fermi level near enough to the valence-band top its energy is below zero, so it would form until it had pushed the Fermi level back.", "The size correction reaches 2.2 eV in the first supercell, so the energy at a charge of +5 and +4 is less sure. Each charge's spin was chosen in PBEsol, at a k-point that splits degenerate levels, so a higher one may be the true one. Only its likeliest places were calculated, so a lower one may have been missed. Only the nearest neighbours are listed, so longer bonds may be left out. In such a compound of Ta, HSE06's gap may be too wide as well as too narrow, and the levels' depths err with it. The edges' error also passes into the formation energies of charged states, and of those with a shallow or localised carrier.", "At some charges this defect may be lower with a carrier that traps itself beside it, since such a trap wasn't sought at every charge. So the values that this is likeliest to change aren't given, and the others are for the structures that were found."]}, "run_times": {"this_property": ["Our DFT code, r²SCAN single point, 9 runs: from 4 s (14 atoms, 60 k-points) to 62 s (71 atoms, 1 k-point, spin-polarised) on 4 vCPUs, summing to 5.0 min.", "Our DFT code, HSE06 single point with band energies (14 atoms, 36 k-points, bands at 7 k-points): 61 s on 16 vCPUs (AMD EPYC).", "Our DFT code, r²SCAN single point with band energies (14 atoms, 120 k-points, bands at 4 k-points): 8 s on 4 vCPUs (AMD EPYC).", "Our DFT code, r²SCAN DFPT Γ-point phonons, permittivity and Born charges with their ground state (14 atoms, 60 k-points, 60-point k-mesh for the density and further k-points of its own for the field's response): 23 s on 16 vCPUs (AMD EPYC).", "pydefect, finite-size charge corrections, 52 runs: 1 to 4 s each on 4 vCPUs, summing to 1.9 min.", "Its runs, timed or not, include those on the perfect crystal, and any on an element, but not those behind its hull of competing phases."]}}